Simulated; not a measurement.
{"formula": "La2Sc3", "space_group": "R-3m", "property": "relaxed structure and formation energy", "method": {"name": "r²SCAN", "program": "dft", "known_error": "On alloys and other crystals with few anions or none in our tests, it missed measured formation enthalpies by 0.05 eV per atom and volumes by 1.5% on average. Its competing phases and elements may have used any of our builds. Put on one zero, their energies agreed within 0.13 meV per atom in nine of ten, but about one magnetic run in fifty ended in another state."}, "notes": ["A learned potential took the relaxation's first steps, and DFT finished it. No distortion of lower symmetry was looked for, except any that an order of spins or orbitals brings, so the crystal may be unstable against one.", "The hull is built from a list of measured and predicted phases of these elements, in the same method. Most of those were relaxed by a learned potential and then loosely by DFT, which in a few left the potential's cell as it was.", "In our tests the cohesive energies of 22 transition metals missed by 0.4 eV per atom on average, and a compound carries its elements' errors in proportion.", "The states at the Fermi level are averaged over about 0.1 eV.", "A label such as Sc1 counts that element's sites, in the structure's order.", "The formation energy is relative to double hcp La and hcp Sc (ferromagnetic in r²SCAN, unlike the real metal; the moments lower that metal by about 40 meV per Sc atom).", "Our list of phases has no other structure of this formula, so none was compared."], "caution": "Some of these results are doubtful; see the notes after them.", "structure": {"cell": {"a": 3.487, "c": 41.404}, "sites": [["La", "6c", 0, 0, 0.4009], ["Sc", "3a", 0, 0, 0], ["Sc", "6c", 0, 0, 0.1973]], "relaxed_in": "r²SCAN", "before_relaxation": {"source": "a calculated one from the Alexandria database", "space_group": "R-3m", "cell": {"a": 3.466, "c": 41.263}, "sites": [["La", "6c", 0, 0, 0.401], ["Sc", "3a", 0, 0, 0], ["Sc", "6c", 0, 0, 0.1971]]}}, "values": {"formation_energy_eV_per_atom": 0.102, "energy_above_hull_meV_per_atom": 102, "cohesive_energy_eV_per_atom": 3.89, "band_gap_eV": 0.0, "states_at_fermi_level_per_eV_per_atom": 0.99, "unenhanced_sommerfeld_coefficient_mJ_per_K2_per_mol_of_atoms": 2.33, "density_g_per_cm3": 4.71, "volume_Å3_per_atom": 29.07, "magnetic_order": "antiferromagnetic", "kind_of_order_is_decided_in_this_method": true, "net_moment_μB_per_formula_unit": 0.0, "dimensions_of_bonding": 3, "is_polar": false, "nearest_neighbours_Å": {"Sc–Sc": 3.24, "La–Sc": 3.45}, "neighbours": {"La": "6 Sc (3 at 3.45 and 3 at 3.48 Å) and 6 La at 3.49 Å [cuboctahedron]", "Sc1": "6 La at 3.45 Å and 6 Sc at 3.49 Å [cuboctahedron]", "Sc2": "9 Sc (3 at 3.24 and 6 at 3.49 Å) and 3 La at 3.48 Å [cuboctahedron]"}, "lowest_mixture_of_other_formulas": [{"formula": "Sc", "share_of_atoms": 0.6}, {"formula": "La", "share_of_atoms": 0.4}], "energy_above_that_mixture_meV_per_atom": 102}, "notes_on_the_results": {"notes": ["DFT often gives a metal weak moments that the real one lacks, so this one's may not be real."]}, "run_times": {"relaxation_and_ground_state": ["The learned potential PET-MAD, first guess at the structure, which DFT may not use (5 atoms): 11 s on 4 vCPUs (Intel Xeon).", "r²SCAN single point, 10 runs (5 atoms): from 6 s (200 k-points, light settings) to 2.8 min (675 k-points, spin-polarised) on 4 vCPUs, summing to 6.9 min.", "r²SCAN single point, 2 runs (10 atoms, 100 k-points, spin-polarised, light settings): 7 to 9 s each on 16 vCPUs (AMD EPYC).", "r²SCAN relaxation, 2 runs (5 atoms, spin-polarised): 38 s (242 k-points, 6 steps) and 48 s (675 k-points, 4 steps) on 16 vCPUs (Intel Xeon).", "r²SCAN single point with band energies (5 atoms, 675 k-points, bands at 165 k-points, spin-polarised): 33 s on 16 vCPUs (Intel Xeon).", "Together these used 64 vCPU-minutes."]}}